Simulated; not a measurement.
{"step": "Ta(NH2)I3* + H* → Ta(NH2)I2* + HI*", "face": "ε-TaN(10-11)", "about": "Part of a network of reactions for the thermal atomic layer deposition of TaN on itself. The slab was cut from the crystal at rev-vdW-DF2's lattice (a = 5.210, c = 2.913 Å), and is 9.2 Å thick, with its lowest 58% of atoms held and N outermost. In rev-vdW-DF2 it had the lowest surface energy of 12 endings with the film's own formula, of 4 low-index faces that aren't polar, each in its smallest cell. In rev-vdW-DF2's tests of this slab with Cl, CO and an adatom, a finer k-mesh than the energies' moved an energy of adsorption by up to 0.02 eV (0.7%), a wider cell (where the site was the same) by 0.006 eV (0.3%), and more held layers by 0.03 eV (1.1%), where the percentages are of those energies' mean size. Vibrations are taken on a rigid slab, so by the reduced mass the stretch of a bond to one of its N, other than H's, can be a quarter or more too low. The film is taken to be this form of the crystal, though it may grow in another, or be amorphous.", "method": "Plane-wave PAW DFT in our DFT code. rev-vdW-DF2 made the structures and vibrations, from starts that learned potentials proposed, and r²SCAN+rVV10, optB88-vdW and RPBE are single points on those structures. optB88-vdW is close kin to rev-vdW-DF2, so their agreement shows little, and RPBE has no dispersion, so it binds large fragments too weakly. A star marks what is adsorbed. Each fragment is alone in its cell on a clean face, where a film that grows is crowded and rough. Energies are electronic, with no zero-point energy unless they say so. The slab is Ta48N48, with its lowest 56 atoms held, in a cell of 1.12 nm² by 30 Å, with a dipole correction. Its k-mesh is 2×2 shifted for structures and 3×3 shifted for energies, which are extrapolated from a Gaussian smearing of 0.2 eV. Each energy had a search for lower electronic states. rev-vdW-DF2's also tested for a magnet, and the other methods have spin only where it found one. Wavenumbers are with the slab held still, so by the reduced mass the stretch of a bond to one of its atoms is too low, by up to about half where that atom is much the lighter. Reactants and products are each at their lowest found, and apart, from runs that aren't among those timed here. Atoms count as bonded within 1.22 times the sum of their covalent radii plus 0.1 Å, and hollows of different stacking aren't told apart.", "search": "The learned potential PET-MAD began 36 scans and 80 guesses with the bonds half made, and refined the lowest. Another learned potential climbed from 32 copies of the lowest tops. A second search began from a low pose of Ta(NH2)I3* that DFT had relaxed. DFT tried 3 of the lowest paths, and a lower one may exist. Moves between sites and conformers are taken to be faster than the step. One calculator jumped between all these structures, which is the likely cause of any warning on its trajectory's energy.", "known_errors": ["Against 15 barriers of small molecules on Ru, Rh, Ir and NiAl, derived from measurements (three are those of functionals that match molecular beams, one of them RPBE), the mean absolute error was 0.41 eV (46% of the mean size) in rev-vdW-DF2, 0.50 (55%) in r²SCAN+rVV10, 0.35 (39%) in optB88-vdW and 0.16 (18%) in RPBE. On average rev-vdW-DF2 put the 7 from the gas 0.56 eV (77%) too low, the 5 splittings on the surface 0.29 eV (31%) too low and the 3 recombinations 0.28 eV (22%) too high. In rev-vdW-DF2, 29 differences between them of over 0.2 eV (0.87 on average) were 58% off, and 86% had the right sign. So rev-vdW-DF2 missed our pass mark (0.2 eV and 25%, with differences under 50% off and 85% right in sign). RPBE met it. Trends between faces are barely tested. No measured case had a halogen, a precursor or a large ligand, or was on Mo or a silicide.", "In all 26 whole reactions that were checked against tabulated enthalpies (of metal halides, carbonyls and RuO₄), all four methods put the way from the gaseous precursor to the film too far uphill, by a mean 1.6 to 1.9 eV a molecule (47% to 57% of the mean size). Their spread doesn't show this error, and how it's shared among the steps is unknown.", "A random 162 steps were searched again on PET-MAD alone, about three times as hard and from another seed. In rev-vdW-DF2 its top was over 0.1 eV lower (about 14% of a typical barrier) in 24, and that much higher in 11. Only 10 of the lower ones were converged saddles that lead to the products, and those were at most 0.5 eV lower.", "As a test of the program alone, VASP made r²SCAN+rVV10 single points on the same structures for 1099 steps of smaller fragments without spin. Its barriers differed from our DFT code's by a mean 0.004 eV (0.6% of their mean size), and by at most 0.03."], "outcome": "On the lowest proposed path DFT couldn't converge this step's saddle, so the barrier is only an estimate, which may be too high or too low. The top is no stationary point: DFT relaxed it with its reacting coordinates held where PET-MAD's path was highest, and with springs on any other bond within the adsorbate that was about to part. Its distances from the slab were held too, as a first relaxation slid away from that point or was otherwise unsound. ", "reaction_energy_eV": {"rev-vdW-DF2": 2.01, "r²SCAN+rVV10": 2.18, "optB88-vdW": 2.0, "RPBE": 1.67, "range": "0.51 eV, 26% of their mean size (0.18 eV without RPBE)", "signs": "agree"}, "in_rev-vdW-DF2": {"apart": {"Ta(NH2)I3*": "Ta to 2 N and 4 Ta; I to 2 Ta; I to 1 Ta (×2); N to 1 Ta", "H*": "H to 2 Ta", "Ta(NH2)I2*": "Ta to 1 N and 4 Ta; I to 1 Ta; N to 1 Ta", "HI*": "I to 2 Ta"}, "at_the_top": {"bonds_to_the_slab_Å": {"Ta1–N(s)": [2.11], "Ta1–Ta(s)": [2.63, 3.06, 3.29, 3.56], "I2–Ta(s)": [2.9], "I3–Ta(s)": [2.9], "I4–Ta(s)": [2.9], "N5–Ta(s)": [2.63], "H8–Ta(s)": [1.94, 2.09]}, "own_bonds_Å": {"Ta1–I3": 2.86, "Ta1–I4": 2.86, "Ta1–N5": 2.1, "N5–H6": 1.03, "N5–H7": 1.03, "I2–H8": 1.81}, "bader_charge_e": -0.94, "bader_charges_e": {"Ta1": 1.23, "I2": -0.32, "I3": -0.49, "I4": -0.49, "N5": -1.24, "H6": 0.36, "H7": 0.36, "H8": -0.35}, "work_function_eV": {"clean": 4.28, "with_it": 4.36}, "d_band_centre_of_the_bonded_atoms_when_clean_eV": 0.92, "largest_move_of_a_slab_atom_Å": 0.27, "wavenumbers_cm-1": "72i 15i 25 33 46 67 88 90 116 117 126 150 186 231 444 479 582 658 704 1135 1381 1461 3293 3406"}}, "run_times": ["a search for a fragment's poses with the learned potential PET-MAD (103 atoms): 1,172 s on 16 vCPUs (Intel Xeon).", "a search for a step's saddles with the learned potential PET-MAD, 2 runs (104 atoms): 1,571 to 2,852 s each on 16 vCPUs (AMD EPYC).", "rev-vdW-DF2 search for a saddle and its ends in our DFT code, with the learned potential PET-MAD choosing the steps, 3 runs (104 atoms): 1,710 to 1,918 s each on 16 vCPUs (AMD EPYC, Intel Xeon).", "rev-vdW-DF2 relaxation of a slab in our DFT code (96 atoms): 72 s on 16 vCPUs (AMD EPYC).", "rev-vdW-DF2 single point on a slab in our DFT code, with a search for lower electronic states, 3 runs (96 to 104 atoms): 60 to 948 s each on 16 vCPUs (AMD EPYC).", "r²SCAN+rVV10 single point on a slab in our DFT code, with a search for lower electronic states, 2 runs (96 to 104 atoms): 316 to 651 s each on 16 vCPUs (AMD EPYC, Intel Xeon).", "optB88-vdW single point on a slab in our DFT code, with a search for lower electronic states, 2 runs (96 to 104 atoms): 119 to 140 s each on 16 vCPUs (AMD EPYC).", "RPBE single point on a slab in our DFT code, with a search for lower electronic states, 2 runs (96 to 104 atoms): 107 to 124 s each on 16 vCPUs (AMD EPYC).", "searches for saddles and their ends with a learned potential, and not DFT (104 atoms): 30 s on one shared H100.", "rev-vdW-DF2 relaxation of a held top in our DFT code, with the learned potential PET-MAD choosing the steps (104 atoms): 130 s on 16 vCPUs (AMD EPYC).", "rev-vdW-DF2 force constants of an adsorbate by finite differences in our DFT code, 2 runs (104 atoms): 1,156 to 2,857 s each on 16 vCPUs (Intel Xeon)."]}